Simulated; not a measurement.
{"formula": "RuIrO4", "space_group": "I4_1md", "property": "surface energy and work function", "of": {"face": "(1 0 0)", "termination": "O, with RuIrO2 at 1.22 Å beneath it as cut"}, "method": {"name": "r²SCAN on a slab", "program": "dft", "known_error": "In our r²SCAN tests on four faces of Fe and Ni, work functions were 0.25 to 1.0 eV too low, and Fe's mean surface energy matched measurement; other magnets' are untested."}, "notes": ["Those differ slightly, which adds to the error of any difference between the runs, and can by itself fail a check.", "The slab was started in the crystal's magnetic order, and no other was tried at the face.", "The surface stress is rough: in our test on one face of a metal, it went from 0.8 to 1.9 N/m with the mesh and the thickness.", "The moments are sizes, for each element's outermost atoms, however deep those lie. Each is within a sphere whose radius is about 0.4 of its atom's shortest bond, so a change in that bond at the face changes the value by that alone.", "The cut breaks 5.0 Ir–O (1.95 Å) and 5.0 Ru–O (1.95 Å) bonds per nm², for the two new faces together.", "The slab is bare and stoichiometric. A learned potential (PET-OMat) chose its cut and starting positions, from which r²SCAN relaxed it. A reconstruction may have been missed, and no other thickness was tried.", "The values leave out spin–orbit coupling.", "The remaining notes are on the crystal's structure and ground state.", "Without a U, r²SCAN can turn an insulating oxide or halide with moments into a metal.", "The magnetic orders were compared without spin–orbit coupling, which is strong on Ru, and can change which is lowest.", "r²SCAN can give a metal moments that are too large, or that the real one lacks, and can choose the wrong order."], "values": {"surface_energy_J_per_m2": 1.56, "work_function_eV": 5.68, "tensile_surface_stress_averaged_over_directions_N_per_m": 1.0, "outer_atoms_move_out_from_slab_middle_A": {"O": -0.01}, "moment_within_spheres_of_topmost_atoms_μB": {"Ru": {"least": 0.56, "greatest": 1.05}}, "their_moment_within_spheres_in_the_crystal_μB": {"Ru": 0.68}}, "structure": {"cell": {"a": 6.344, "c": 6.286}, "sites": [["Ru", "4a", 0, 0, 0], ["Ir", "4a", 0, 0, 0.4986], ["O", "8b", 0, 0.1926, 0.7502], ["O", "8b", 0, 0.1926, 0.2484]], "relaxed_in": "r²SCAN", "starting_structure": "a calculated one from the Open Quantum Materials Database", "slab": {"atoms": 48, "thickness_A": 12.7, "surface_cell": {"a": 6.29, "b": 6.34, "gamma": 90.0}}}, "ground_state": {"method": "r²SCAN", "program": "dft", "energy_above_hull_meV_per_atom": 0, "magnetic_order": "antiferromagnetic"}, "notes_on_the_results": {"notes": ["The remaining notes are on the crystal's structure and ground state.", "Spin–orbit coupling takes the ground state's density of states at the Fermi level from 0.23 to 0.28 per eV per atom."]}, "run_times": {"this_property": ["The learned potential PET-OMat, first guess at the structure, which DFT may not use (12 atoms): 9 s on 4 vCPUs (AMD EPYC).", "The learned potential PET-OMat, screening and relaxations of candidate slabs, 3 runs (at most 96 atoms): from 62 s (1 face) to 4.9 min (13 faces) on 16 vCPUs (AMD EPYC), summing to 8.3 min.", "r²SCAN relaxation in a fixed cell, 5 runs (spin-polarised, cell with vacuum): from 3.3 min (36 atoms, 49 k-points, 6 steps) to 9.9 min (72 atoms, 28 k-points, 7 steps) on 16 vCPUs (AMD EPYC), summing to 25 min.", "r²SCAN single point, 6 runs (spin-polarised): from 80 s (12 atoms, 1,500 k-points) to 5.9 min (24 atoms, 900 k-points) on 16 vCPUs (AMD EPYC), summing to 19 min.", "r²SCAN single point (36 atoms, 100 k-points, spin-polarised, cell with vacuum): 8.0 min on 16 vCPUs (AMD EPYC).", "r²SCAN single point (72 atoms, 60 k-points, spin-polarised, cell with vacuum): 25 min on 32 vCPUs (AMD EPYC).", "Together these used 29 vCPU-hours.", "These runs were for 4 cuts of its faces together."]}}